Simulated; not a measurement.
{"formula": "Cu5Au", "space_group": "Cm", "property": "Mössbauer parameters", "of": {"nucleus": "197Au"}, "method": {"name": "r²SCAN", "program": "dft", "known_error": "Those of linear gold(I) were 11 to 38% too small, and those of square-planar gold(III) up to 1.9 mm/s off, most of all where the measured one is near zero."}, "notes": ["Spin–orbit coupling is left out, which can move the gradients at and beside Au. In our tests it moved some heavy elements' by next to nothing, and Bi's in Bi₂Se₃ by over half."], "caution": "The crystal's structure or ground state is in some doubt; see the notes after the results.", "values": {"sites": {"Au": {"isomer_shift_mm_per_s": null, "quadrupole_splitting_mm_per_s": -1.01, "Vzz_1e21_V_per_m2": -9.22, "asymmetry": 0.44, "Vzz_axis": "along b (towards a neighbouring Au)"}}}, "structure": {"cell": {"a": 9.605, "b": 2.678, "c": 6.131, "beta": 106.53}, "sites": [["Cu", "2a", 0, 0, 0], ["Cu", "2a", 0.0448, 0, 0.6166], ["Cu", "2a", 0.3268, 0, 0.6824], ["Cu", "2a", 0.6554, 0, 0.3527], ["Cu", "2a", 0.7035, 0, 0.9233], ["Au", "2a", 0.3718, 0, 0.2684]], "relaxed_in": "r²SCAN", "starting_structure": "a calculated one from the Alexandria database"}, "ground_state": {"method": "r²SCAN", "program": "dft", "energy_above_hull_meV_per_atom": 47, "magnetic_order": "none"}, "notes_on_the_results": {"notes": ["The parameters are for atoms at rest. Velocities are for the γ ray of 77.3 keV. The splitting has the sign of eQVzz, for the ground level's tabulated quadrupole moment Q of +547 mb (Stone, IAEA, INDC(NDS)-0833, 2021).", "At Au the isomer shift comes out as +2.24 mm/s.", "By Löwdin's projections in the DFT code, Au's d orbitals hold 9.73 electrons, and dxy + dx²−y² − (dxz + dyz)/2 − dz² is +0.03, with z along the axis of Vzz. These counts move charge from anions to cations, so they compare only between sites with like neighbours, and to about 0.03 electron. A positive imbalance makes Vzz more positive, but uneven p orbitals, which aren't counted, often outweigh it.", "The isomer shift is against a source in Pt, from the density at the nucleus by a straight line that is fitted to the measured shifts of 12 sites. It misses those by nearly a fifth of their range, so the shift isn't given as a value.", "The remaining notes are on the crystal's structure and ground state.", "Another structure of this formula, one from Alexandria in space group Cmmm, lies 37 meV per atom below the crystal."]}, "run_times": {"this_property": ["r²SCAN single point with electric field gradients (6 atoms, 6,075 k-points): 2.0 min on 16 vCPUs (Intel Xeon).", "r²SCAN single point with electric field gradients on a coarser k-mesh as a check (6 atoms, 2,880 k-points): 2.8 min on 4 vCPUs (Intel Xeon).", "r²SCAN single point (6 atoms, 1,152 k-points): 1.8 min on 4 vCPUs (Intel Xeon).", "Together these used 50 vCPU-minutes."]}}